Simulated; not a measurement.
{"material": "amorphous Hf₆₄La₃₆ oxynitride with 28% N", "nominal_atomic_percent": {"Hf": 24.65, "La": 13.86, "N": 17.22, "O": 44.27}, "how_its_cells_were_made": "The learned potential PET-MAD-S 1.6 cooled 6 melts of about 102 atoms (starting temperature 4400 to 4500 K) at 97 to 300 K/ps, with its pressure corrected to DFT's, to 45% of their starting temperature, and then to 300 K in a few ps. VASP, in r²SCAN+rVV10 without spin, then relaxed each glass's atoms and volume at 0 K. Springs kept the hot anions from pairing. So fast a quench leaves more disorder than a real glass has, and the composition may really crystallise or unmix.", "cell": "Number 3 of 6. One cell's values scatter about the glass's.", "atoms_in_the_cell": {"Hf": 25, "La": 13, "N": 17, "O": 44}, "structure": {"method": "A learned potential's quench, last relaxed in r²SCAN+rVV10 by our DFT code.", "cubic_cell_side_angstrom": 11.245, "positions_angstrom": {"Hf": [[7.09, 2.45, 2.43], [3.32, 7.06, 11.12], [8.01, 0.66, 4.8], [7.07, 10.94, 0.74], [4.71, 0.1, 4.34], [6.7, 3.65, 5.5], [3.34, 6.65, 7.76], [4.55, 9.71, 9.54], [1.16, 5.81, 5.57], [2.95, 0.21, 7.45], [3.31, 6.19, 3.38], [3.72, 3.21, 4.14], [7.6, 8.88, 8.56], [7.3, 2.61, 10.63], [6.66, 0.44, 7.88], [9.29, 11.07, 9.47], [2.02, 8.93, 5.4], [1.18, 8.67, 2.1], [10.15, 6.64, 3.32], [5.05, 8.59, 1.91], [1.2, 2.05, 9.69], [8.96, 4.73, 0.9], [6.42, 5.87, 2.62], [10.09, 3.51, 4.16], [8.72, 6.04, 6.1]], "La": [[1.18, 3.73, 1.72], [9.53, 3.24, 7.9], [10.04, 9.27, 6.3], [1.09, 9.53, 9.69], [10.46, 0.46, 1.81], [8.93, 8.19, 0.34], [4.46, 4.08, 0.61], [0.16, 6.01, 9.34], [3.86, 3.34, 8.13], [0.76, 1.0, 5.31], [6.8, 5.6, 9.0], [5.62, 8.15, 5.77], [3.09, 0.6, 0.81]], "N": [[2.0, 1.92, 7.74], [8.35, 10.61, 7.46], [1.31, 10.3, 6.78], [10.35, 4.67, 2.4], [3.02, 11.03, 9.49], [10.4, 5.34, 5.06], [6.51, 10.74, 9.94], [4.81, 4.72, 3.26], [9.71, 9.05, 9.24], [8.98, 10.82, 0.23], [3.15, 7.06, 5.54], [5.1, 6.67, 1.04], [8.2, 2.79, 4.13], [7.66, 4.46, 7.04], [6.89, 4.24, 1.32], [2.16, 4.54, 4.17], [3.14, 8.18, 9.06]], "O": [[7.26, 5.5, 4.61], [5.75, 3.51, 9.77], [10.54, 2.62, 5.95], [1.19, 10.32, 0.96], [0.14, 3.7, 9.58], [2.99, 2.66, 10.46], [5.45, 7.5, 3.57], [1.87, 5.26, 7.43], [7.16, 7.64, 10.01], [1.21, 9.88, 3.82], [7.81, 0.49, 2.68], [9.15, 7.67, 4.77], [5.23, 6.42, 7.47], [0.87, 1.68, 0.51], [5.64, 1.92, 3.9], [10.44, 8.37, 2.15], [0.96, 7.0, 3.61], [8.06, 1.59, 9.07], [8.43, 4.14, 10.11], [8.38, 6.44, 2.04], [7.76, 7.59, 7.09], [9.87, 5.71, 7.81], [6.46, 10.61, 5.04], [9.81, 11.13, 4.78], [11.09, 0.55, 9.34], [4.1, 9.12, 0.16], [6.92, 9.13, 1.44], [3.08, 8.1, 2.47], [4.58, 10.63, 2.51], [3.56, 5.58, 9.72], [1.38, 7.74, 0.1], [2.64, 5.57, 1.32], [3.85, 9.92, 5.57], [0.08, 2.14, 3.28], [7.29, 1.78, 6.38], [4.73, 3.63, 5.95], [8.75, 2.5, 1.0], [0.61, 7.68, 6.34], [6.05, 1.57, 0.77], [4.79, 1.09, 7.46], [3.14, 1.27, 4.9], [9.94, 6.12, 11.05], [5.72, 9.56, 7.79], [3.26, 2.51, 2.2]]}}, "density": {"method": "The volume that VASP's r²SCAN+rVV10 gave after the learned potential's quench.", "known_error": "It was 4% from the measured density (root mean square) in 45 oxide glasses and dense films.", "g_per_cm3": 8.42}, "thermal_conductivity": {"method": "Calculated by the harmonic theory of Allen and Feldman, in r²SCAN+rVV10 without spin, by our plane-wave PAW DFT code. That relaxed the cell's atoms again at its volume, to 0.003 eV/Å, and found its force constants by perturbation theory, at 500 eV and Γ. They were interpolated to 4×4×4 wavevectors, with the long-ranged forces of the Born charges. A mode's diffusivity sums its couplings to the others by the heat flux, and we gave that sum's delta function a Gaussian's standard deviation of 0.96 meV, which is four spacings of the lower half of the modes. The modes have Bose–Einstein statistics, and the structure is frozen at every temperature. Anharmonicity, the long free paths of sound waves, any electrons' heat and a film's interfaces are left out.", "known_error": "It usually reads low, and it failed its check on films. For about 55 bulk oxide glasses at room temperature, it gave a median 0.8 of the measured value, and 0.65 to 1.1 for eight in ten. About a quarter of those were measured as diffusivities, which we multiplied by our own heat capacities. For 19 oxide and nitride films the median was 0.8 too, but that range was 0.5 to 1.6, and it predicted the changes between one laboratory's films no better than assuming none. In–Zn and In–Ga–Zn oxides read 0.45 to 0.75, and no oxide of Hf or Zr could be checked. Other temperatures are nearly unchecked, and the cold values can be much lower still, as Si₃N₄'s was at 100 K.", "at_300_k_w_per_m_k": 0.747, "along_x_y_and_z_at_300_k_w_per_m_k": [0.745, 0.755, 0.742], "by_temperature_w_per_m_k": {"100 K": 0.411, "150 K": 0.539, "200 K": 0.633, "250 K": 0.7, "300 K": 0.747, "400 K": 0.805, "500 K": 0.837, "600 K": 0.856}}, "dielectric_response": {"method": "Perturbation theory in r²SCAN+rVV10 by our DFT code, on a shifted 2×2×2 mesh, with the ions' part from the harmonic modes at Γ. One soft mode can dominate that part in a cell.", "known_error": "These weren't themselves checked against measurements. In 356 oxide cells both constants were a median 2% above those of a method in VASP, whose static constant erred by about 25% against measured oxides. That one was 1.6 to 1.8 times too high for five of nine films with much La or Zr, and only 0.4 to 0.6 of the four highest measured constants, those of Nb₂O₅, SrTa₂O₆, LaLuO₃ and a bismuth borate.", "electronic_dielectric_constant": 5.09, "static_dielectric_constant": 31.2, "mean_born_charges_e": {"Hf": 4.64, "La": 4.29, "N": -3.21, "O": -2.67}}, "notes_on_the_results": {"remarks": ["1 of the 6 melts showed Bragg peaks at first, and ended amorphous only when cooled again, faster."]}, "run_times": ["r²SCAN+rVV10 relaxation, perturbation theory with a field and Allen–Feldman sums in our DFT code (99 atoms): 848 s on 16 vCPUs (AMD EPYC)."]}